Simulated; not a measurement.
{"fragment": "CHCHCCHCHCC", "formula": "C7H4", "face": "NiAl(100)", "about": "Part of a network of reactions for the thermal atomic layer deposition of NiAl on itself. The slab was cut from the crystal at rev-vdW-DF2's lattice (a = 2.881 Å), and is 8.6 Å thick, with its lowest 57% of atoms held and Al outermost. In rev-vdW-DF2 its surface energy is 26% above that of the lowest face that was tried, (110), at chemical potentials midway between those of the film's equilibria with its two neighbouring solids. In rev-vdW-DF2's tests of this slab with Cl, CO and an adatom, a finer k-mesh than the energies' moved an energy of adsorption by up to 0.02 eV (1.4%), a wider cell (where the site was the same) by 0.007 eV (0.4%), and more held layers by 0.03 eV (1.9%), where the percentages are of those energies' mean size.", "method": "Plane-wave PAW DFT. rev-vdW-DF2 made the structures and vibrations, from starts that learned potentials proposed, and r²SCAN+rVV10, optB88-vdW and RPBE are single points on those structures. optB88-vdW is close kin to rev-vdW-DF2, so their agreement shows little, and RPBE has no dispersion, so it binds large fragments too weakly. A star marks what is adsorbed. Each fragment is alone in its cell on a clean face, where a film that grows is crowded and rough. Energies are electronic, with no zero-point energy unless they say so. The slab is Al48Ni36, with its lowest 48 atoms held, in a cell of 1.00 nm² by 25 Å, with a dipole correction. Its k-mesh is 2×2 shifted for structures and 3×3 shifted for energies, which are extrapolated from a Gaussian smearing of 0.2 eV. Each energy had a search for lower electronic states. rev-vdW-DF2's also tested for a magnet, and the other methods have spin only where it found one. Free molecules and solids were relaxed in rev-vdW-DF2 too, in cells and meshes of their own, and each method has one cutoff for them and the slab. Atoms count as bonded within 1.22 times the sum of their covalent radii plus 0.1 Å, and hollows of different stacking aren't told apart. Wavenumbers are with the slab held still, so by the reduced mass the stretch of a bond to one of its atoms is too low, by up to about half where that atom is much the lighter.", "search": "The learned potential PET-MAD relaxed 112 starts, which were made by docking it at random sites. It then tried 96 changes to the lowest. Another learned potential relaxed 144 more starts. DFT relaxed 2 of the proposed structures.", "known_errors": ["Against 9 binding energies of H, O and small molecules on Ru, Rh and Ir, derived from measurements, the mean absolute error was 0.33 eV (29% of the mean size) in rev-vdW-DF2, 0.49 (43%) in r²SCAN+rVV10, 0.33 (29%) in optB88-vdW and 0.29 (25%) in RPBE. In rev-vdW-DF2, all of them were too strong. RPBE's error is mostly that of NH₃ and two alkanes, which it binds too weakly or not at all. In rev-vdW-DF2, 7 differences between them of over 0.2 eV (0.61 on average) were 25% off, and 100% had the right sign. So rev-vdW-DF2 missed our pass mark (0.2 eV and 25%, with differences under 50% off and 85% right in sign). Trends between faces are barely tested. No measured case had a halogen, a precursor or a large ligand, or was on Mo or a compound.", "A random 75 early fragments were searched again, about three times as hard and from another seed. In rev-vdW-DF2 that found a state over 0.1 eV lower (3% of a mean formation energy) in 6 of them, by at most 0.8 eV. The larger ones among them had had about 50 to 65 starts on PET-MAD, where later ones have 112."], "first_starts_that_became_something_else_on_PET-MAD": {"cyclo[C(CHCHCC)CHCH]*": 7, "cyclo[C(CHCH)CCCHCH]*": 6, "cyclo[CCHCH(CC)CHCH]*": 1, "cyclo[C(C)C(CHCH)CHCH]*": 1, "others": 7}, "formation_energy_eV": {"reaction": "7 CH4(g) → CHCHCCHCHCC* + 12 H2(g)", "rev-vdW-DF2": 7.08, "r²SCAN+rVV10": 7.98, "optB88-vdW": 6.89, "RPBE": 9.15, "range": "2.26 eV, 29% of their mean size (1.09 eV without RPBE)", "signs": "agree"}, "in_rev-vdW-DF2": {"bonded": "C to 3 Al; C to 2 Al (×3); C to 1 Al", "bonds_to_the_slab_Å": {"C1–Al(s)": [2.0, 2.01, 2.51], "C2–Al(s)": [1.96, 2.2], "C3–Al(s)": [2.26], "C7–Al(s)": [2.07, 2.17], "C10–Al(s)": [2.04, 2.17]}, "own_bonds_Å": {"C1–C2": 1.44, "C2–C3": 1.44, "C3–C5": 1.43, "C5–C7": 1.45, "C7–C8": 1.45, "C8–C10": 1.41}, "bader_charge_e": -4.71, "bader_charges_e": {"C1": -1.49, "C2": -0.84, "C3": -0.28, "C5": -0.1, "C7": -0.95, "C8": -0.06, "C10": -1.07}, "work_function_eV": {"clean": 4.22, "with_it": 4.0}, "largest_move_of_a_slab_atom_Å": 0.2, "wavenumbers_cm-1": "154 181 198 251 294 308 362 368 399 446 462 503 531 611 712 748 779 864 902 950 1033 1077 1173 1200 1237 1246 1348 1372 1399 2932 2963 2978 2983", "poses_and_their_eV_above_it_on_the_structures_mesh": [["C to 3 Al; C to 2 Al (×3); C to 1 Al", 0.0], ["C to 2 Al (×3); C to 1 Al", 0.59]], "structure_Å": "C1 0.00 0.00 0.90; C2 1.03 -0.92 1.33; C3 2.22 -0.58 2.04; H4 2.19 0.34 2.65; C5 3.41 -1.36 2.23; H6 4.09 -0.91 2.96; C7 3.91 -2.57 1.61; C8 5.13 -3.09 2.18; H9 5.44 -2.63 3.14; C10 6.00 -4.08 1.65; H11 6.77 -4.40 2.37; Al(s) -0.10 1.83 0.10; Al(s) 2.30 0.19 -0.08; Al(s) -1.72 -0.59 0.04; Al(s) 0.69 -2.29 -0.04; Al(s) 4.64 -1.44 -0.09; Al(s) 3.15 -3.66 0.03; Al(s) 7.05 -3.09 0.03; Al(s) 5.56 -5.31 0.09"}, "run_times": ["a search for a fragment's poses with the learned potential PET-MAD (95 atoms): 590 s on 16 vCPUs (Intel Xeon).", "relaxations with a learned potential, and not DFT (95 atoms): 16 s on one shared H100.", "rev-vdW-DF2 relaxation of a slab, 3 runs (84 to 95 atoms): 53 to 126 s each on 16 vCPUs (AMD EPYC, Intel Xeon).", "rev-vdW-DF2 single point on a slab, with a search for lower electronic states, 3 runs (84 to 95 atoms): 25 to 1,063 s each on 16 vCPUs (AMD EPYC, Intel Xeon).", "r²SCAN+rVV10 single point on a slab, with a search for lower electronic states, 2 runs (84 to 95 atoms): 184 to 214 s each on 16 vCPUs (AMD EPYC, Intel Xeon).", "optB88-vdW single point on a slab, with a search for lower electronic states, 2 runs (84 to 95 atoms): 37 to 63 s each on 16 vCPUs (AMD EPYC).", "RPBE single point on a slab, with a search for lower electronic states, 2 runs (84 to 95 atoms): 58 to 76 s each on 16 vCPUs (Intel Xeon).", "rev-vdW-DF2 force constants of an adsorbate by finite differences in the DFT code, 2 runs (95 atoms): 385 to 950 s each on 16 vCPUs (AMD EPYC)."]}